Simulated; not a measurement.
{"material": "amorphous SiO₂/largely crystalline HfO₂ with an oxide layer of Tl", "family": "dipole layers between amorphous silica and largely crystalline hafnia", "design": {"dopant": "Tl", "codopant": null, "share": 50}, "added_cations_1e14_per_cm2": {"Tl": 7.26}, "method": "Learned potentials made this structure. NEP89 quenched the two films, and PET-MAD relaxed them, and then, with every mass set to 25 u, melted the middle of the stack at 5000 K, held it at 3200 K for 4.5 ps, cooled it to 1400 K in 9 ps and then to 100 K, and relaxed it. r²SCAN at 500 eV (PAW, Γ point, dipole correction) then relaxed it for up to 12 steps, towards 0.12 eV/Å. Atoms tagged 0 stayed where the potentials put them, and those tagged 2 moved as one body. The undoped stacks' and crystalline oxides' values were calculated beforehand in the DFT code, with the same PAW files. A threshold shift is the vacuum step of a blank, which is the same stack with a layer of HfO₂, less this stack's.", "check_against_measurements": "This method missed its check: for six elements, differences between mean shifts were 0.32 V off, where 0.25 was allowed and predicting no change gives 0.44. That supports a large change's direction, and not its size. The other quantities are unchecked. No measured shift was compared for Tl.", "limits": "There is no silicon channel, gate metal or fixed charge, and the layer was put at the interface by hand. The potentials have no explicit long-range electrostatics. PET-MAD's energies favour large dipoles more than r²SCAN's do, so it probably exaggerates differences between layers. The slab's free faces can set its gap. The melt's height is fixed by an assumed volume for each oxide, which the added thickness mostly repeats.", "note": "This is one small glass. Its step scatters from glass to glass by 0.6 to 1.2 V, depending on the layer, so only the mean of many is a prediction. A state's shares are as the DFT code divides it among the atoms, and another division would give other shares.", "zero_of_the_shifts": "The blank only adds HfO₂ to HfO₂, which should shift nothing, yet its vacuum step lies 0.26 ± 0.05 V from that of the stack with no layer, for an unknown cause. So the zero of these shifts is unsure by about that much, and those from the blank were mostly more negative than the measured ones.", "threshold_shift_of_all_cells_V": {"mean": -1.111, "standard_error": 0.082, "cells": 122, "mean_from_the_stack_with_no_layer": -0.859}, "r2SCAN": {"vacuum_step_hafnia_less_silica_eV": -0.647, "slab_gap_eV": 2.934, "highest_filled_state_shares": {"O": 0.6, "Si": 0.02, "Hf": 0.02, "Tl": 0.36}, "lowest_empty_state_shares": {"O": 0.27, "Si": 0.01, "Hf": 0.07, "Tl": 0.66}, "threshold_shift_V": -0.38, "largest_force_left_eV_per_angstrom": 0.047, "dopants": {"Tl": {"effective_coordination_number": 3.68, "oxygen_bond_angstrom": 2.607, "share_of_its_oxygens_on_Si": 0.57, "share_of_its_oxygens_on_Hf": 0.52}}, "Si_O_Si_bridges": 44, "oxygens_on_one_Si": 8, "O_O_bonds": 0}, "structure_from_the_learned_potentials": {"cell_angstrom": [10.5, 10.5, 29.0], "elements": "O Si O Si O O O O O O Si O Si O O O O Si O Si O O O Si O O Si O O O O Si Si Si O O Si O Si O O O O O O O Si Si Si O Si O Si Si O Si O O O O Si O Si Si O O O O O O Si O O Hf O O O O O O O Hf O O Hf O O Hf Hf Hf Hf O O O O O Hf O O O O O Hf O Hf Hf Hf O Hf O Hf Hf O O O Hf O Hf Hf O O O O Hf O O O O O O Hf O O Hf O O Hf O O Hf Hf O O O O O Tl Tl Tl O Tl Tl Tl Tl Tl O", "tags": "100011000101101101011011100110011111000111001110001001111000010000000100112112122211122211122211212112212121122112112112212212222112221121122211111111111111", "positions_angstrom": [[1.87, 3.378, 10.209], [8.499, 0.38, 6.448], [6.005, 5.307, 8.041], [9.253, 5.872, 6.984], [6.148, 1.883, 12.153], [6.556, 3.571, 10.198], [2.183, 1.842, 8.229], [8.112, 10.235, 7.892], [0.698, 2.908, 6.309], [6.22, 8.996, 9.433], [9.8, 2.844, 7.156], [9.121, 5.746, 13.088], [1.048, 2.157, 9.38], [5.594, 0.103, 7.422], [4.314, 3.757, 11.661], [8.682, 0.999, 11.804], [1.512, 9.627, 7.898], [6.731, 8.486, 10.902], [10.091, 1.973, 8.492], [9.224, 6.845, 9.901], [4.163, 4.315, 9.258], [7.318, 10.379, 5.436], [6.82, 0.963, 9.798], [4.077, 5.001, 14.886], [6.783, 9.815, 11.857], [7.854, 5.862, 6.151], [1.434, 7.113, 6.134], [1.854, 7.751, 12.51], [2.599, 8.2, 9.906], [1.994, 0.681, 5.869], [9.397, 4.352, 7.522], [1.808, 7.201, 10.974], [10.056, 1.871, 11.928], [3.194, 4.312, 10.525], [9.527, 3.409, 11.757], [5.847, 7.457, 11.811], [5.011, 2.874, 6.234], [5.503, 6.865, 5.933], [4.252, 7.87, 5.941], [8.267, 7.969, 10.628], [6.199, 0.332, 17.864], [0.552, 1.332, 10.691], [9.069, 6.907, 8.247], [4.816, 9.271, 5.225], [0.254, 7.088, 10.43], [5.125, 5.808, 13.87], [5.926, 3.438, 11.708], [2.5, 8.381, 8.29], [2.096, 2.129, 6.625], [8.59, 2.023, 6.426], [5.63, 7.333, 13.484], [5.71, 4.23, 5.652], [5.738, 3.947, 8.917], [8.612, 4.758, 11.956], [7.06, 4.324, 12.464], [7.137, 0.822, 11.394], [2.577, 5.746, 10.96], [1.685, 7.072, 7.754], [0.053, 6.23, 6.016], [9.991, 10.393, 6.142], [1.025, 9.971, 6.368], [3.463, 3.68, 14.238], [6.66, 10.376, 8.604], [6.28, 5.552, 6.44], [3.852, 8.416, 7.408], [5.303, 1.534, 5.352], [3.381, 3.003, 6.2], [5.571, 2.79, 7.778], [1.128, 8.597, 5.539], [8.657, 5.432, 10.458], [5.718, 0.02, 5.799], [2.946, 6.941, 5.448], [1.265, 0.074, 20.06], [4.728, 9.604, 18.434], [6.448, 9.263, 21.955], [4.748, 2.676, 19.807], [3.21, 8.286, 18.729], [6.445, 4.016, 21.956], [1.023, 3.253, 16.183], [8.198, 3.69, 23.767], [8.198, 8.941, 23.768], [4.696, 5.13, 22.25], [2.88, 6.143, 15.103], [0.853, 7.731, 18.984], [9.925, 1.232, 19.549], [9.946, 9.264, 21.951], [1.204, 1.248, 23.715], [8.196, 10.379, 22.242], [2.931, 1.6, 19.601], [2.741, 6.564, 19.594], [8.21, 3.978, 18.552], [9.95, 1.289, 21.76], [4.698, 1.248, 23.714], [2.944, 4.017, 21.957], [8.186, 0.169, 20.06], [1.162, 2.597, 19.614], [4.698, 10.378, 22.242], [4.75, 0.07, 20.128], [1.195, 3.688, 23.775], [7.014, 7.576, 14.249], [3.026, 0.256, 18.018], [6.447, 6.54, 21.765], [2.946, 7.794, 23.346], [9.686, 2.65, 18.017], [2.946, 2.541, 23.342], [1.466, 9.396, 18.008], [9.947, 2.543, 23.343], [8.159, 2.656, 20.008], [1.133, 3.892, 18.021], [1.192, 8.941, 23.769], [1.197, 5.128, 22.249], [9.92, 6.544, 19.646], [2.778, 5.312, 18.091], [2.949, 1.294, 21.754], [8.234, 5.297, 20.172], [4.714, 4.207, 18.273], [4.693, 3.688, 23.77], [6.639, 6.705, 19.624], [2.558, 7.92, 14.436], [9.95, 4.013, 21.956], [8.19, 1.251, 23.712], [4.636, 5.624, 19.963], [1.203, 6.5, 23.718], [1.196, 10.38, 22.241], [9.917, 5.223, 18.105], [2.951, 6.544, 21.762], [2.945, 9.268, 21.96], [9.946, 6.54, 21.765], [8.199, 6.5, 23.72], [1.158, 5.384, 20.172], [6.517, 1.498, 19.6], [6.445, 1.29, 21.756], [4.698, 8.937, 23.768], [6.448, 7.792, 23.347], [10.297, 10.491, 17.912], [3.099, 2.876, 17.951], [9.947, 7.796, 23.344], [5.858, 8.03, 18.433], [6.601, 5.338, 18.219], [6.445, 2.542, 23.34], [8.199, 5.13, 22.247], [4.697, 6.497, 23.724], [6.531, 2.895, 17.967], [8.361, 7.729, 19.34], [4.832, 4.595, 16.266], [1.813, 8.869, 16.028], [8.126, 9.056, 17.255], [6.208, 1.758, 15.794], [9.209, 8.204, 13.463], [4.416, 8.338, 13.987], [2.742, 1.164, 12.525], [9.758, 1.553, 15.732], [0.972, 4.398, 13.942], [2.882, 1.848, 15.7], [7.656, 5.408, 15.185], [0.43, 1.681, 13.245]]}, "structure_after_r2SCAN": {"cell_angstrom": [10.5, 10.5, 29.0], "elements": "O Si O Si O O O O O O Si O Si O O O O Si O Si O O O Si O O Si O O O O Si Si Si O O Si O Si O O O O O O O Si Si Si O Si O Si Si O Si O O O O Si O Si Si O O O O O O Si O O Hf O O O O O O O Hf O O Hf O O Hf Hf Hf Hf O O O O O Hf O O O O O Hf O Hf Hf Hf O Hf O Hf Hf O O O Hf O Hf Hf O O O O Hf O O O O O O Hf O O Hf O O Hf O O Hf Hf O O O O O Tl Tl Tl O Tl Tl Tl Tl Tl O", "tags": "100011000101101101011011100110011111000111001110001001111000010000000100112112122211122211122211212112212121122112112112212212222112221121122211111111111111", "positions_angstrom": [[1.864, 3.356, 10.204], [8.499, 0.38, 6.448], [6.005, 5.307, 8.041], [9.253, 5.872, 6.984], [6.167, 1.85, 12.135], [6.573, 3.549, 10.173], [2.183, 1.842, 8.229], [8.112, 10.235, 7.892], [0.698, 2.908, 6.309], [6.242, 8.975, 9.388], [9.8, 2.844, 7.156], [9.22, 5.679, 12.993], [1.048, 2.142, 9.371], [5.594, 0.103, 7.422], [4.346, 3.715, 11.597], [8.695, 0.929, 11.787], [1.512, 9.627, 7.898], [6.754, 8.451, 10.847], [10.091, 1.973, 8.492], [9.234, 6.813, 9.887], [4.153, 4.296, 9.222], [7.318, 10.379, 5.436], [6.813, 0.949, 9.799], [4.14, 4.838, 14.686], [6.773, 9.765, 11.824], [7.854, 5.862, 6.151], [1.434, 7.113, 6.134], [1.832, 7.72, 12.444], [2.608, 8.19, 9.896], [1.994, 0.681, 5.869], [9.397, 4.352, 7.522], [1.811, 7.16, 10.925], [10.076, 1.795, 11.864], [3.204, 4.28, 10.503], [9.547, 3.328, 11.651], [5.876, 7.374, 11.682], [5.011, 2.874, 6.234], [5.503, 6.865, 5.933], [4.252, 7.87, 5.941], [8.298, 7.952, 10.606], [6.374, 0.106, 17.558], [0.567, 1.252, 10.631], [9.069, 6.907, 8.247], [4.816, 9.271, 5.225], [0.273, 7.029, 10.376], [5.109, 5.671, 13.618], [5.956, 3.408, 11.687], [2.5, 8.381, 8.29], [2.096, 2.129, 6.625], [8.59, 2.023, 6.426], [5.662, 7.194, 13.341], [5.71, 4.23, 5.652], [5.738, 3.947, 8.917], [8.664, 4.694, 11.888], [7.123, 4.268, 12.427], [7.145, 0.776, 11.387], [2.603, 5.725, 10.91], [1.685, 7.072, 7.754], [0.053, 6.23, 6.016], [9.991, 10.393, 6.142], [1.025, 9.971, 6.368], [3.511, 3.518, 14.062], [6.66, 10.376, 8.604], [6.28, 5.552, 6.44], [3.852, 8.416, 7.408], [5.303, 1.534, 5.352], [3.381, 3.003, 6.2], [5.571, 2.79, 7.778], [1.128, 8.597, 5.539], [8.66, 5.39, 10.399], [5.718, 0.02, 5.799], [2.946, 6.941, 5.448], [1.428, -0.158, 19.747], [4.873, 9.395, 18.104], [6.602, 9.037, 21.636], [4.908, 2.466, 19.51], [3.358, 8.109, 18.508], [6.6, 3.79, 21.638], [1.138, 3.056, 15.93], [8.353, 3.464, 23.449], [8.352, 8.715, 23.45], [4.85, 4.904, 21.931], [2.952, 5.972, 14.967], [1.015, 7.5, 18.715], [10.061, 1.035, 19.254], [10.101, 9.038, 21.633], [1.359, 1.022, 23.396], [8.351, 10.153, 21.923], [3.106, 1.392, 19.297], [2.886, 6.354, 19.291], [8.353, 3.764, 18.254], [10.104, 1.063, 21.442], [4.853, 1.022, 23.396], [3.098, 3.791, 21.638], [8.332, -0.055, 19.743], [1.328, 2.365, 19.322], [4.852, 10.152, 21.924], [4.916, -0.152, 19.803], [1.349, 3.462, 23.456], [7.036, 7.397, 14.123], [3.18, 0.058, 17.712], [6.601, 6.314, 21.447], [3.101, 7.568, 23.028], [9.845, 2.455, 17.754], [3.1, 2.315, 23.023], [1.591, 9.219, 17.832], [10.102, 2.317, 23.024], [8.301, 2.438, 19.71], [1.282, 3.701, 17.768], [1.347, 8.715, 23.45], [1.351, 4.902, 21.931], [10.063, 6.322, 19.336], [2.935, 5.11, 17.79], [3.104, 1.068, 21.436], [8.385, 5.076, 19.86], [4.868, 4.002, 17.996], [4.847, 3.462, 23.452], [6.789, 6.5, 19.315], [2.632, 7.754, 14.311], [10.104, 3.787, 21.637], [8.344, 1.025, 23.394], [4.789, 5.401, 19.654], [1.357, 6.274, 23.4], [1.35, 10.154, 21.923], [10.057, 5.02, 17.787], [3.106, 6.318, 21.444], [3.1, 9.042, 21.641], [10.101, 6.314, 21.446], [8.353, 6.274, 23.402], [1.304, 5.14, 19.841], [6.672, 1.268, 19.291], [6.599, 1.064, 21.438], [4.852, 8.712, 23.45], [6.602, 7.566, 23.028], [10.412, 10.292, 17.642], [3.256, 2.672, 17.649], [10.102, 7.57, 23.026], [5.981, 7.807, 18.128], [6.758, 5.134, 17.917], [6.599, 2.317, 23.021], [8.353, 4.904, 21.929], [4.851, 6.271, 23.406], [6.677, 2.684, 17.668], [8.511, 7.508, 19.023], [5.005, 4.444, 15.995], [1.884, 8.71, 15.841], [8.275, 8.853, 16.964], [6.364, 1.552, 15.497], [9.252, 8.121, 13.398], [4.473, 8.217, 13.856], [2.824, 1.022, 12.35], [9.854, 1.367, 15.486], [1.065, 4.27, 13.774], [2.951, 1.608, 15.442], [7.693, 5.26, 15.095], [0.482, 1.607, 13.155]]}, "run_times": ["melt and quench of 2 cells with the learned potential PET-MAD, 64 runs (156 atoms): 1,839 to 5,260 s each on 4 vCPUs (AMD EPYC, Intel Xeon).", "r²SCAN relaxation, 122 runs (156 atoms): 89 to 1,435 s each on 16 vCPUs (AMD EPYC, Intel Xeon).", "HSE06 single point, 4 runs (156 atoms): 441 to 870 s each on 16 vCPUs (AMD EPYC, Intel Xeon)."]}